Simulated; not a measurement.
{"formula": "MgSnAs2", "space_group": "I-42d", "property": "point defect", "of": {"defect": "O on As's site"}, "method": {"name": "HSE06 supercell at one k-point, with the atoms held where r²SCAN+rVV10 left them after a search in PBEsol, and corrected for its size", "program": "VASP 6.6.1, with our DFT code for the band gap and the permittivities, and pydefect 0.10.1 for the correction", "known_error": "Twenty donors' levels were 0.13 eV from measured ones on average, but the eight deeper than 0.1 eV were 0.3 off and the worst 1.2."}, "notes": ["Charges from +1 to −1 were calculated, in a supercell of 48 atoms whose images lie 11.3 Å apart. There, at one mean-value k-point, away from Γ, VASP relaxed nine defect structures with PBEsol, and then, with r²SCAN+rVV10, the best at each charge that the defect held. A relaxation stops, often at its first step in the second functional, once it is predicted to gain under 4 meV more in the first or 8 meV in the second, and that gain is counted. One that runs out of steps may have up to 50 meV left. The size correction (after Kumagai and Oba) uses a static permittivity of 11.7 to 12.5 by axis.", "Only the nearest neighbours are listed, so longer bonds may be left out."], "caution": "The crystal's structure or ground state is in some doubt; see the notes after the results.", "structure": {"cell": {"a": 6.072, "c": 11.871}, "sites": [["Mg", "4a", 0, 0, 0], ["Sn", "4b", 0, 0, 0.5], ["As", "8d", 0.2499, 0.25, 0.125]], "relaxed_in": "r²SCAN+rVV10", "starting_structure": "a calculated one from the Materials Project"}, "values": {"host_band_gap_eV": 1.3, "stable_charges": [1, 0, -1], "transition_levels": [{"charges": "+1/0", "above_valence_band_eV": 0.32, "below_conduction_band_eV": 0.98}, {"charges": "0/-1", "above_valence_band_eV": 0.86, "below_conduction_band_eV": 0.44}]}, "ground_state": {"method": "r²SCAN+rVV10", "program": "our DFT code", "energy_above_hull_meV_per_atom": 0, "magnetic_order": "none"}, "notes_on_the_results": {"notes": ["VASP then ran HSE06 on three of the defect's structures and on the perfect cell, with the atoms held. Those are the states that were stable in r²SCAN or might become so, and the hybrid hasn't tested any other charge. The valence-band top is the perfect cell's highest level, moved by r²SCAN's step from its k-point to the true top, and the gap of 1.3 eV is HSE06's by our DFT code. These values leave out spin–orbit coupling, which narrows the ground state's gap by 0.07 eV.", "As the Fermi level rises through the gap, the defect's charge goes from +1 to 0, then −1. (+1/0) lies 0.32 eV above the valence-band top and 0.98 eV below the conduction-band bottom. (0/−1) lies 0.86 eV above the valence-band top and 0.44 eV below the conduction-band bottom.", "Counting from the valence-band top, the study from r²SCAN+rVV10's energies, in the same gap, has (+1/0) at 0.26 eV; (0/−1) at 0.78 eV.", "At a charge of +1, it has 2 Mg at 2.12 Å and 2 Sn at 2.33 to 2.37 Å, where As had 2 Mg at 2.61 Å and 2 Sn at 2.61 Å. At a charge of 0, with one unpaired electron and 45% of the atoms' spin on one Sn, it has 2 Mg at 1.99 Å and 1 Sn at 2.08 Å, where As had 2 Mg at 2.61 Å and 2 Sn at 2.61 Å (of which 1 Sn is now 3.33 Å away), and lies 0.7 Å off the site. At a charge of −1, it has 2 Mg at 1.98 Å and 1 Sn at 2.05 Å, where As had 2 Mg at 2.61 Å and 2 Sn at 2.61 Å (of which 1 Sn is now 3.25 Å away), and lies 0.9 Å off the site.", "The remaining notes are on the crystal's structure and ground state.", "At its size, the gap in r²SCAN+rVV10 is typically 20 to 40% too narrow, by our tests, and can be under half the real one."]}, "run_times": {"this_property": ["Our DFT code, r²SCAN single point, 2 runs (8 atoms): 5 s (75 k-points) and 12 s (200 k-points) on 4 vCPUs.", "Our DFT code, r²SCAN single point with band energies, 3 runs (8 atoms): from 8 s (5×5×5 k-mesh, bands at 4 k-points) to 23 s (75 k-points, bands at 49 k-points) on 4 vCPUs, summing to 48 s.", "Our DFT code, HSE06 single point with band energies (8 atoms, 75 k-points, bands at 2 k-points): 52 s on 16 vCPUs (AMD EPYC).", "Our DFT code, r²SCAN DFPT Γ-point phonons, permittivity and Born charges with their ground state (8 atoms, 5×5×5 k-mesh, 9×9×9 k-mesh for the density and further k-points of its own for the field's response): 73 s on 16 vCPUs (AMD EPYC).", "pydefect, finite-size charge corrections, 10 runs: 2 to 3 s each on 4 vCPUs (AMD EPYC), summing to 21 s.", "Its runs, timed or not, include those on the perfect crystal, and the semilocal search for the defect's structures."]}}